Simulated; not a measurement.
{"formula": "TlHg3Se2", "space_group": "C2/m", "property": "Bader charges", "method": {"name": "r²SCAN+rVV10, with Bader's analysis of the density", "program": "our DFT code", "known_error": "In our tests on over 100 crystals, our DFT code's and VASP's mean charges of an element differed by 0.01 e in the median, and by about 0.3 e at most, in perchlorates, where our DFT code's match a calculation with all the electrons."}, "notes": ["Sites are numbered by element in the order of the structure's list, and are given only where an element's atoms differ by 0.05 e or more.", "A Bader charge is not an oxidation state: in a salt it's usually smaller, and in an alloy it also counts how the atoms share the space.", "Our own script averages the atoms' charges, and gives any maximum of the density on a bond between two like atoms of a non-metal or metalloid to those atoms.", "Electrons between the atoms, as in an electride, count as an atom's unless the density has a maximum there.", "The values leave out spin–orbit coupling."], "caution": "The crystal's structure or ground state is in some doubt; see the notes after the results.", "structure": {"cell": {"a": 15.789, "b": 4.167, "c": 10.057, "beta": 93.58}, "sites": [["Tl", "4i", 0.1174, 0, 0.0247], ["Hg", "4i", -0.0041, 0, 0.6309], ["Hg", "4i", 0.3263, 0, 0.5673], ["Hg", "4i", 0.3329, 0, 0.2978], ["Se", "4i", 0.261, 0, 0.8105], ["Se", "4i", 0.4867, 0, 0.1941]], "relaxed_in": "r²SCAN+rVV10", "starting_structure": "a calculated one from the Alexandria database"}, "values": {"mean_charges_e": {"Tl": 0.57, "Hg": 0.21, "Se": -0.6}, "charges_of_unlike_sites_e": {"Hg1": 0.21, "Hg2": 0.12, "Hg3": 0.29}, "mean_basin_volumes_Å3": {"Tl": 28.9, "Hg": 26.5, "Se": 28.4}}, "ground_state": {"method": "r²SCAN+rVV10", "program": "our DFT code", "energy_above_hull_meV_per_atom": 46, "magnetic_order": "none"}, "notes_on_the_results": {"notes": ["The remaining notes are on the crystal's structure and ground state.", "The ground state's bands, in r²SCAN+rVV10, touch or overlap only slightly, and that functional can close a real gap."]}, "run_times": {"this_property": ["Our DFT code, r²SCAN+rVV10 single point with Bader charges (12 atoms, 288 k-points): 28 s on 16 vCPUs (Intel Xeon)."]}}